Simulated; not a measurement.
{"property": "capture of carriers at a defect's level", "host": "monoclinic HfO₂", "formula": "HfO2", "space_group": "P2_1/c", "defect": "F on a site of O next to N on a site of O", "symbol": "F_O–N_O", "level": "(+1/0)", "lies_on": "site 2 of O's 2 kinds (3 Hf at a mean 2.08 Å in the crystal) and site 2 of O's 2 kinds (3 Hf at a mean 2.08 Å in the crystal)", "method": "Every value is calculated by DFT, and not measured, in our plane-wave PAW DFT code. Each is under its method's name: the screened hybrid HSE06; DD-r²SCAN, which is r²SCAN with a share of 1/ε∞ = 0.22 of unscreened exact exchange; the middle-range hybrid HISS; or plain r²SCAN, whose gap is too narrow. The cell has 144 sites, on r²SCAN's lattice, with one mean-value k-point and smooth cutoffs centred on 510 eV (HSE06 and HISS) and 570 eV (DD-r²SCAN and r²SCAN). Each charge's start came from a search of many sites, shapes and spins in r²SCAN and HSE06, on an earlier build. HSE06 relaxed those starts. To find two states that a downhill path joins, one charge's structure is then given the other charge and relaxed. Each method relaxed both states at those spins, and followed each along the line through the minima, with closed shells kept unpolarised. Lower electronic states were searched for at both minima's structures, and not at the other points. The points take a looser SCF tolerance than the default, which moved a test's energy by under 0.2 meV. Where the carrier leaves its orbital on the defect, the difference of the two curves is extended as a straight line. Levels have Kumagai and Oba's correction (Phys. Rev. B 89, 195205), and count from that method's own band edges. The ions beyond the cell are added, as a second vibration that a point charge displaces, to the relaxation energies, Huang–Rhys factors, light, barriers and cross-sections. Cross-sections follow Alkauskas, Yan and Van de Walle (Phys. Rev. B 90, 075202), on each method's anharmonic curves. All take HSE06's electron–phonon coupling with the bands within 26 meV of the edge, uncorrected for the cell's charge, and a point charge's Sommerfeld factor at HSE06's harmonic mean mass. That analysis is by our own code. There is no spin–orbit coupling, dispersion term, vibrational entropy or narrowing of the gap by vibrations.", "lab_check": {"result": "This kind missed most of the marks that were set before it was compared with measurements. Only its levels passed. The figures are HSE06's, mostly for Si, Ge and GaN, and no gate oxide or silicon nitride was checked.", "levels": "Passed in HSE06 and DD-r²SCAN, and missed in the other two. 55 of 57 were found, and missed by 0.13 eV on average (10% of the gap), and by up to 0.67. DD-r²SCAN's missed by 0.13, HISS's by 0.18 and r²SCAN's by 0.28. Differences within a host missed by 0.14 eV, which is 90% of their mean size, though those over 0.2 eV had the right sign in 93% of pairs. The only three in oxides (Ga₂O₃ and ZnO) were all about 0.4 eV too shallow (34 to 71% of their depth). HSE06's gaps of GaN and AlN are 8% too narrow, and the other hybrids' 5 to 16% too wide. Oxides' gaps may be further off.", "relaxation_energies": "Missed. 20 were too large by 0.17 eV on average (53% of the measured mean), as an offset and not a factor, and the other hybrids' were larger still. In GaN about 0.07 eV of that comes from how the measured ones are defined. Changes within a host were good to 28%, and those over 0.1 eV had the right sign in 96% of pairs. Ten phonon energies were 37% too low, largely as they leave out the ions beyond the cell.", "light": "Missed. All 16 energies were too low, by 0.45 eV on average (17%; DD-r²SCAN's missed by 12% and HISS's by 11%) and by up to 1.3 in ZnO, though changes over 0.2 eV within a host all had the right sign. Ten widths in GaN were within 11% on average, but their order was unreliable.", "cross_sections": "Missed badly. 30 of 44 got a value. The 16 that release under three times their relaxation energy were off by a median factor of 10, and by up to 10⁵. The other 14 were off by a median factor of about 6,000, and by up to 10¹⁰ or more, nearly all too low, as were all 7 at attractive centres.", "barriers": "Missed. The cross-sections' own had a value for only 11, which missed by 0.02 eV on average, or as much as their size. Of the 16 classical barriers on the curves, 8 were under 0.1 eV, and the rest were 0.12 to 2.3 eV. So a high barrier or a small cross-section here doesn't show that the real capture is slow."}, "known_error": "A random sample, of 69 levels of 25 defects, was repeated in HSE06 in a cell about twice as large, at one k-point. In gaps over 2 eV the levels moved by 0.3% of the gap on average, the relaxation energies by 1.5% of their mean and the barriers by 5% of theirs. In narrower gaps those were 1.3%, 7% and 27%, the last mostly in a few cases. Cross-sections typically moved under twofold, but at worst by over 10⁵ (in Ge). By the later, fuller set of those repeats, about one in nine distances between the minima, and one in seven Huang–Rhys factors, moved by 10% or more. Searching 26 crossings in all coordinates changed their barriers by about 20% of their mean, and lowered 5 by over 0.1 eV. In a small cell, VASP's HSE06 repeated 172 sums of the two relaxation energies to 0.3% of their mean in the wider gaps, and to 0.5% in the narrower. In one more it ended in another electronic state, and was 55% higher. A barrier that rests on an extended curve is rough. Searching 61 defects again, with three times the random moves, found a lower state at 7 of their 183 stable charges (4%).", "definitions": "Q is the mass-weighted distance along the straight line from the higher charge's minimum (x = 0) to the lower's (x = 1). A charge's relaxation energy is its energy at the other's structure above its own minimum. Its phonon energy is from the cell's curvature along Q about that minimum, and its Huang–Rhys factor counts the phonons in its relaxation. A barrier on the curves is the least classical energy at which the two states meet, with the carrier at its band's edge. Tunnelling or a crossing off the line can make a real activation energy far lower, and a repulsive centre's field adds to it. Marcus's is (released − λ)²/4λ, for the mean relaxation energy λ, where the two are within twofold. A capture is inverted if it releases more than the final charge's relaxation energy. Light's energies are vertical ones, between the level and that band's edge. They're given where they lie in the gap and both charges keep the carrier on the defect, and don't show that it glows. A width is at half height, for a Gaussian. It takes one vibration along the line for all those in the cell, and so is narrower than they would give wherever soft and stiff ones both take part. A cross-section is for direct capture by many phonons alone, into one final structure, and is the coefficient over √(3kT/m), with the density-of-states mass. It leaves out capture through excited or hydrogen-like states, other vibrations, Auger capture and light, so a real one can be far larger. The carrier is taken to be in its band, though many oxides trap holes by themselves. A host's atom between the sites, with an empty site beside it, has sometimes just swung aside by about 1 Å, with its bonds whole. A small v is a vacancy.", "notes_with_values_in_HSE06_unless_they_name_another_method": ["In this host HSE06 traps a hole with no defect, about 0.11 eV from its band's edge. So a defect binds one only by as much as its level is deeper than that.", "Some of these results are doubtful; see the notes after them."], "band_gap_eV": {"HSE06": 5.72, "DD-r²SCAN": 6.58, "HISS": 6.58, "r²SCAN": 4.59}, "level_above_valence_band_eV": {"HSE06": 1.91, "DD-r²SCAN": 2.44, "HISS": 2.6, "r²SCAN": 1.16}, "distance_between_the_minima_u½Å": {"HSE06": 2.8, "DD-r²SCAN": 2.84, "HISS": 2.88, "r²SCAN": 2.71}, "longest_move_of_an_atom_Å": {"HSE06": 0.13, "DD-r²SCAN": 0.13, "HISS": 0.13, "r²SCAN": 0.13}, "part_of_each_relaxation_energy_from_ions_beyond_the_cell_eV": 0.28, "states": [{"charge": 1, "net_spin_μB": 1, "structure_in_HSE06": "One F lies on a 3-fold site of O, with 3 Hf at 2.17 to 2.28 Å, 5 O at 2.48 to 2.74 Å and 1 N at 2.76 Å. One N lies on a 3-fold site of O, with 3 Hf at 2.10 to 2.18 Å and 3 O at 2.60 to 2.72 Å. Those two atoms are 2.76 Å apart.", "relaxation_energy_eV": {"HSE06": 1.17, "DD-r²SCAN": 1.23, "HISS": 1.29, "r²SCAN": 1.04}, "phonon_energy_meV": {"HSE06": 31, "DD-r²SCAN": 31, "HISS": 31, "r²SCAN": 30}, "Huang_Rhys_factor": {"HSE06": 33.0, "DD-r²SCAN": 34.0, "HISS": 35.0, "r²SCAN": 29.0}}, {"charge": 0, "net_spin_μB": 0, "structure_in_HSE06": "One F lies on a 3-fold site of O, with 3 Hf at 2.17 to 2.27 Å and 5 O at 2.48 to 2.73 Å. One N lies on a 3-fold site of O, with 3 Hf at 1.98 to 2.08 Å. Those two atoms are 2.84 Å apart.", "relaxation_energy_eV": {"HSE06": 1.19, "DD-r²SCAN": 1.23, "HISS": 1.28, "r²SCAN": 1.11}, "phonon_energy_meV": {"HSE06": 32, "DD-r²SCAN": 32, "HISS": 33, "r²SCAN": 31}, "Huang_Rhys_factor": {"HSE06": 32.0, "DD-r²SCAN": 33.0, "HISS": 34.0, "r²SCAN": 30.0}}], "electron_capture": {"reaction": "F_O–N_O(+1) + e⁻ → F_O–N_O(0)", "centre": "attractive", "energy_released_eV": {"HSE06": 3.81, "DD-r²SCAN": 4.14, "HISS": 3.98, "r²SCAN": 3.42}, "Marcus's_barrier_eV": {"HSE06": 1.46, "DD-r²SCAN": 1.73, "HISS": 1.42, "r²SCAN": 1.28}, "emitted_light_eV": {"HSE06": 2.62, "DD-r²SCAN": 2.91, "HISS": 2.7, "r²SCAN": 2.31}, "its_width_at_0_K_eV": {"HSE06": 0.53, "DD-r²SCAN": 0.54, "HISS": 0.55, "r²SCAN": 0.52}, "absorbed_light_that_frees_the_carrier_eV": {"HSE06": 4.99, "DD-r²SCAN": 5.37, "HISS": 5.27, "r²SCAN": 4.46}, "doubts_on_the_cross_section": "In HSE06 the capture releases over three times its relaxation energy, where one vibration gives far too little, and other routes usually take over. An attractive centre often captures much faster through its hydrogen-like states.", "direct_multiphonon_cross_section_at_300_K_cm²": {"HSE06": "under 1e-24", "DD-r²SCAN": "under 1e-24", "HISS": "under 1e-24", "r²SCAN": "under 1e-24"}, "in_HSE06": {"coupling_eV_per_u½Å": 0.0094, "coupling_taken_at": "F_O–N_O(0)", "Sommerfeld_factor_at_300_K": 10.0}}, "hole_capture": {"reaction": "F_O–N_O(0) + h⁺ → F_O–N_O(+1)", "centre": "neutral", "energy_released_eV": {"HSE06": 1.91, "DD-r²SCAN": 2.44, "HISS": 2.6, "r²SCAN": 1.16}, "barrier_rests_on_an_extended_curve_in": "DD-r²SCAN and r²SCAN", "barrier_on_the_curves_eV": {"r²SCAN": 0.0}, "Marcus's_barrier_eV": {"HSE06": 0.11, "DD-r²SCAN": 0.3, "HISS": 0.34, "r²SCAN": 0.0}, "emitted_light_eV": {"HSE06": 0.73, "DD-r²SCAN": 1.21, "HISS": 1.31, "r²SCAN": 0.12}, "its_width_at_0_K_eV": {"HSE06": 0.53, "DD-r²SCAN": 0.54, "HISS": 0.56}, "absorbed_light_that_frees_the_carrier_eV": {"HSE06": 3.1, "DD-r²SCAN": 3.67, "HISS": 3.88, "r²SCAN": 2.27}, "doubts_on_the_cross_section": "A value over 1.4e-14 cm² passes what s-wave scattering allows at 300 K, so it only shows that the capture is very fast.", "direct_multiphonon_cross_section_at_300_K_cm²": {"HSE06": 9.8e-16, "DD-r²SCAN": 9.3e-18, "HISS": 4.9e-18, "r²SCAN": 2e-14}, "its_range_among_the_hybrids_in_decades": 2.3, "in_HSE06": {"coupling_eV_per_u½Å": 0.027, "coupling_taken_at": "F_O–N_O(+1)", "Sommerfeld_factor_at_300_K": 1.0, "coefficient_at_300_K_cm³_per_s": 6.4e-09, "cross_section_cm²": {"150 K": 6.3e-16, "450 K": 1.5e-15}, "its_activation_energy_near_300_K_eV": 0.03}}, "agreement_between_methods": {"the_level_lies": {"in the gap's lower half": "HSE06, DD-r²SCAN, HISS and r²SCAN"}, "the_lower_barrier_on_the_curves_is": {"the hole's": "HSE06, DD-r²SCAN, HISS and r²SCAN"}, "the_electron's_capture_is": {"inverted": "HSE06, DD-r²SCAN, HISS and r²SCAN"}, "the_hole's_capture_is": {"inverted": "HSE06, DD-r²SCAN, HISS and r²SCAN"}, "range_of_λ_among_the_hybrids_as_percent_of_its_mean": 8}, "atoms_in_HSE06": {"orbital_that_takes_the_carrier": "By Löwdin's projections at x = 0.5 and one k-point, which can make like atoms differ, it has 64% on N1 (mostly p) and 8% on Hf1 (mostly d), and 1% on the half of the atoms that is furthest from the defect.", "bonds_and_near_distances_that_change_most_Å_from_+1_to_0": ["Hf1–N1 2.102 → 1.980", "O9–Hf1 2.193 → 2.305", "Hf4–N1 2.185 → 2.077", "O10–Hf2 2.145 → 2.244", "Hf2–N1 2.116 → 2.019", "O11–Hf2 2.224 → 2.320"], "columns": "atom | place at x = 0, in Å from the defect's middle | move to x = 1, in Å | moments at x = 0 and 1, in μB | Bader charges likewise", "nearest_atoms": ["F1 | -0.21 -1.27 -0.49 | 0.00 -0.03 -0.03 | 0.01 0.00 | -0.81 -0.82", "N1 | 0.21 1.27 0.49 | 0.07 0.04 -0.01 | 0.72 0.00 | -1.26 -1.70", "Hf1 | 1.61 -0.12 -0.23 | -0.07 0.07 0.03 | 0.05 0.00 | 2.73 2.67", "Hf2 | -1.51 2.47 0.21 | 0.12 -0.06 0.01 | 0.03 0.00 | 2.73 2.70", "Hf3 | -1.53 -2.83 0.26 | 0.00 0.00 0.00 | 0.00 0.00 | 2.79 2.79", "Hf4 | 0.99 2.03 2.39 | -0.02 -0.05 -0.07 | 0.02 0.00 | 2.74 2.71", "Hf5 | -1.04 -0.52 -2.47 | 0.00 -0.01 -0.01 | 0.00 0.00 | 2.78 2.78", "O1 | -2.48 -1.69 -1.40 | -0.01 -0.01 0.00 | 0.00 0.00 | -1.41 -1.41", "O2 | 0.71 0.48 -2.10 | 0.01 -0.04 -0.05 | 0.02 0.00 | -1.36 -1.37", "O3 | 2.62 0.91 1.39 | 0.05 0.00 0.02 | 0.01 0.00 | -1.40 -1.41", "O4 | -0.73 3.12 2.10 | 0.01 -0.01 0.01 | 0.00 0.00 | -1.36 -1.36", "O5 | -0.71 -2.05 2.05 | 0.00 0.01 0.00 | 0.00 0.00 | -1.36 -1.36", "O6 | -0.18 0.51 3.07 | -0.02 0.01 0.08 | 0.04 0.00 | -1.34 -1.36", "O7 | 0.25 -3.79 0.47 | -0.01 -0.01 0.00 | 0.00 0.00 | -1.36 -1.36", "O8 | -0.27 3.91 -0.53 | -0.03 0.08 0.01 | 0.03 0.00 | -1.35 -1.36", "O9 | 2.53 -1.69 -1.45 | 0.01 -0.02 0.00 | 0.00 0.00 | -1.41 -1.41", "O10 | -3.06 3.58 1.19 | 0.01 -0.01 0.00 | 0.00 0.00 | -1.41 -1.41", "O11 | -2.61 3.50 -1.44 | 0.01 -0.01 -0.01 | 0.00 0.00 | -1.41 -1.41"]}, "curves_in_HSE06": {"columns": "x | Q in u½Å | the cell's energy in eV above its own minimum, of F_O–N_O(+1) | of F_O–N_O(0). Brackets mark a point that the curve leaves out, as one charge's electrons are changing their state there or before it, and a dash one that wasn't obtained.", "points": ["-1.75 | -4.89 | 2.599 | 6.259", "-1.28 | -3.58 | 1.398 | 4.404", "-0.83 | -2.33 | 0.597 | 2.913", "-0.40 | -1.12 | 0.138 | 1.735", "0.00 | 0.00 | 0.000 | 0.906", "0.25 | 0.70 | 0.055 | 0.517", "0.50 | 1.40 | 0.221 | 0.233", "0.75 | 2.10 | 0.500 | 0.059", "1.00 | 2.80 | 0.890 | 0.000", "1.39 | 3.88 | 1.703 | 0.147", "1.78 | 4.98 | (2.520) | 0.610", "2.17 | 6.07 | – | 1.411", "2.57 | 7.19 | – | 2.612"]}, "host_crystal": {"primitive_cell_Å": ["5.1136 0.0000 -0.0068", "0.0000 5.1816 0.0000", "-0.8647 0.0000 5.2237"], "supercell_matrix": [[-1, 2, -1], [1, 2, 1], [2, -1, -1]], "nearest_image_Å": 12.4, "means_over_directions_in_r²SCAN": {"optical_permittivity": 4.55, "static_permittivity": 17.6, "mean_longitudinal_optical_phonon_meV": 83}, "masses_of_one_band_and_valley_in_HSE06": {"electron": {"density_of_states": 1.6, "harmonic_mean": 1.3}, "hole": {"density_of_states": 3.1, "harmonic_mean": 2.7}}}, "notes_on_the_results": {"notes_with_values_in_HSE06_unless_they_name_another_method": ["F_O–N_O(+1) is never the lowest charge (a negative U), by at least 0.26 eV: +3 and 0 are equal at 1.50 eV from the valence band's edge, though their lowest states and its own aren't all on one kind of site.", "This F_O–N_O(0) lies 0.67 eV above the lowest that was found at that charge, which lies on site 1 of O's 2 kinds (4 Hf at a mean 2.20 Å in the crystal) and site 2 of O's 2 kinds (3 Hf at a mean 2.08 Å in the crystal). The level between the two charges' lowest states, which needs a change of site, is at 1.24 eV from the valence band's edge."]}, "run_times": ["HSE06 relaxation and search for lower electronic states in our DFT code, 4 runs (144 atoms): 32 to 52 s each on one H100.", "HSE06 in our DFT code: both charges' relaxations, the points of both curves, and the searches for lower electronic states (144 atoms): 318 s on one H100.", "HSE06 relaxation of the perfect supercell, and band edges in the primitive cell, in our DFT code (144 atoms): 19 s on one H200.", "HSE06 electron–phonon couplings with the band edges in our DFT code (144 atoms): 179 s on one H100.", "DD-r²SCAN in our DFT code: both charges' relaxations, the points of both curves, and the searches for lower electronic states (144 atoms): 341 s on one H100.", "DD-r²SCAN relaxation of the perfect supercell, and band edges in the primitive cell, in our DFT code (144 atoms): 26 s on one H200.", "HISS in our DFT code: both charges' relaxations, the points of both curves, and the searches for lower electronic states (144 atoms): 355 s on one H100.", "HISS relaxation of the perfect supercell, and band edges in the primitive cell, in our DFT code (144 atoms): 49 s on one H200.", "r²SCAN in our DFT code: both charges' relaxations, the points of both curves, and the searches for lower electronic states (144 atoms): 2,415 s on 32 vCPUs (Intel Xeon Platinum 8259CL).", "r²SCAN relaxation of the perfect supercell, and band edges in the primitive cell, in our DFT code (144 atoms): 21 s on 32 vCPUs (AMD EPYC)."]}